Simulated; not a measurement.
{"formula": "LaMn4Si2", "space_group": "P4_2/mnm", "property": "electric field gradients and quadrupole couplings", "method": {"name": "r²SCAN", "program": "dft", "known_error": "In our tests on 74 crystals, none a known magnet or with a U, 83 quadrupole couplings lay typically 10% from the measured ones, but small ones can be far off, and in four salts with nearly degenerate d orbitals Fe's Mössbauer splittings were mostly 1.6 to 3 times too large."}, "notes": ["The gradients are for atoms at rest. Vzz is the tensor's principal value of largest size. A coupling is the size of eQVzz/h, for the isotope's tabulated quadrupole moment Q (Stone, IAEA, INDC(NDS)-0833, 2021).", "The gradients are those of the magnetic state, whose order, uneven filling of the orbitals or slight distortion can give a site a gradient or an asymmetry that the structure's symmetry forbids. Where it makes a site's atoms differ, the largest is given. An NQR line leaves out the hyperfine field of that order, which would split it.", "The remaining notes are on the crystal's structure and ground state.", "r²SCAN can give a metal moments that are too large, or that the real one lacks, and can choose the wrong order.", "r²SCAN's large moments on Mn made several metals' volumes over 5% too large in our tests."], "caution": "Some of these results are doubtful; see the notes after them.", "values": {"sites": {"La": {"Vzz_1e21_V_per_m2": 1.74, "asymmetry": 0.07, "isotope": "139La", "quadrupole_coupling_size_MHz": 8.65, "highest_NQR_line_MHz": 1.85}, "Mn": {"Vzz_1e21_V_per_m2": 2.0, "asymmetry": 0.46, "Vzz_axis": "at right angles to c", "isotope": "55Mn", "quadrupole_coupling_size_MHz": 16.0, "highest_NQR_line_MHz": 4.61}, "Si": {"Vzz_1e21_V_per_m2": -0.8, "asymmetry": 0.8}}}, "structure": {"cell": {"a": 7.861, "c": 3.941}, "sites": [["La", "2a", 0, 0, 0], ["Mn", "8i", 0.1544, 0.5859, 0], ["Si", "4f", 0.2846, 0.2846, 0]], "relaxed_in": "r²SCAN", "starting_structure": "a guess, made by putting other elements into a known structure and scaling its cell"}, "ground_state": {"method": "r²SCAN", "program": "dft", "energy_above_hull_meV_per_atom": 8, "magnetic_order": "antiferromagnetic"}, "notes_on_the_results": {"notes": ["By Löwdin's projections, Mn's d orbitals hold 5.57 electrons, and dxy + dx²−y² − (dxz + dyz)/2 − dz² is +0.06, with z along the axis of Vzz. These counts move charge from anions to cations, so they compare only between sites with like neighbours, and to about 0.03 electron. A positive imbalance makes Vzz more positive, but uneven p orbitals, which aren't counted, often outweigh it.", "At La and Si, a coarser mesh of k-points may change the gradient by up to a quarter, or by 0.04 × 10²¹ V/m² where it is small."]}, "run_times": {"this_property": ["r²SCAN single point with electric field gradients, 2 runs (14 atoms, spin-polarised): 19 s (350 k-points) and 31 s (704 k-points) on 16 vCPUs (AMD EPYC).", "r²SCAN single point (14 atoms, 350 k-points, spin-polarised): 26 s on 16 vCPUs (AMD EPYC).", "Together these used 20 vCPU-minutes."]}}